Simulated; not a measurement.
{"formula": "ZnAs2", "space_group": "P2_1/c", "property": "relaxed structure and ground state", "method": {"name": "PBE", "program": "VASP 6.6.1", "in_general": "The crystal is relaxed with density functional theory in VASP, a plane-wave PAW code, using PBE, a GGA functional, with spin. DFT starts from a learned potential's guess (PET-MAD or PET-OMat) where that lies near the starting structure, and from the starting structure too where the guess goes far. A few collinear magnetic orders are tried wherever a moment survives, and the relaxation keeps the starting symmetry unless such an order lowers it. All this is at 0 K, for perfectly ordered crystals, without zero-point energy, spin–orbit coupling, a Hubbard U or long-range dispersion forces. VASP gives the energies, forces and stresses, and our own optimiser moves the atoms and the cell, with the stress corrected for the finite cutoff."}, "structure": {"cell": {"a": 9.378, "b": 7.803, "c": 8.148, "beta": 102.57}, "sites": [["Zn", "4e", 0.0806, 0.249, 0.3941], ["Zn", "4e", 0.3882, 0.6001, 0.2233], ["As", "4e", 0.067, 0.744, 0.8926], ["As", "4e", 0.2376, 0.513, 0.4334], ["As", "4e", 0.2436, 0.5083, 0.936], ["As", "4e", 0.385, 0.5766, 0.7194]], "relaxed_in": "PBE", "starting_structure": "a measured one from the Crystallography Open Database", "before_relaxation": {"space_group": "P2_1/c", "cell": {"a": 9.287, "b": 7.691, "c": 8.01, "beta": 102.28}, "sites": [["Zn", "4e", 0.0809, 0.2479, 0.3957], ["Zn", "4e", 0.3925, 0.5963, 0.2207], ["As", "4e", 0.0691, 0.7468, 0.8919], ["As", "4e", 0.2401, 0.513, 0.4345], ["As", "4e", 0.2414, 0.5082, 0.9368], ["As", "4e", 0.3803, 0.5776, 0.7226]]}}, "values": {"volume_Å3_per_atom": 24.25, "density_g_per_cm3": 4.91, "formation_energy_eV_per_atom": -0.161, "band_gap_eV": 0.23, "least_direct_gap_eV": 0.23, "magnetic_order": "none"}, "measured": ["Measured at an unlisted temperature: a = 9.287 Å, b = 7.691 Å, c = 8.010 Å and β = 102.28° (Fleet, Acta Crystallographica B 30, 122, 1974; COD 2106677). The relaxed volume is 4.1% larger. In the measured cell, the relaxed fractional coordinates put every atom within 0.06 Å of its measured place."], "notes_on_the_results": {"notes": ["Relaxed ZnAs₂: space group P2_1/c, 24 atoms in the primitive cell, 24.25 Å³ per atom, 4.91 g/cm³", "Neighbours: Zn1 has 4 As at 2.44 to 2.51 Å [ZnAs₄ tetrahedron]. Zn2 has 4 As (1 at 2.49, 1 at 2.52 and 2 at 2.54 Å) [ZnAs₄ tetrahedron, angles 106 to 124°]. As1 has 2 Zn at 2.44 and 2.45 Å and 2 As at 2.45 and 2.46 Å. As2 has 2 As at 2.46 and 2.49 Å and 2 Zn at 2.51 and 2.54 Å. As3 has 2 As at 2.45 and 2.48 Å and 2 Zn at 2.50 and 2.54 Å. As4 has 2 As at 2.48 and 2.49 Å and 2 Zn at 2.49 and 2.52 Å.", "Formation energy: −0.161 eV per atom, from hcp Zn (space group P6_3/mmc) and grey As (space group R-3m).", "Magnetism: no moments survive from a start with parallel spins.", "Band gap (PBE): 0.23 eV, direct, at Γ."]}, "run_times": {"this_calculation": ["The learned potential PET-MAD, first guess at the structure, which DFT may not use (24 atoms): 23 s on 4 vCPUs (AMD EPYC).", "VASP, PBE single point, 3 runs (24 atoms): from 2.1 min (12 k-points, spin-polarised, light settings) to 3.2 min (36 k-points) on 32 vCPUs (AMD EPYC), summing to 8.3 min.", "The learned potential PET-OMat, finite-difference Hessian to precondition DFT's relaxation (24 atoms): 9 s on 4 vCPUs (AMD EPYC).", "VASP, PBE relaxation (24 atoms, 3×3×3 k-mesh, 4 steps): 6.2 min on 32 vCPUs (AMD EPYC).", "VASP, PBE single point with band energies (24 atoms, 36 k-points, bands at 104 k-points): 14 min on 32 vCPUs (AMD EPYC).", "Together these used 15 vCPU-hours."]}}